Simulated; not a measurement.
{"formula": "Sr2TiO4", "space_group": "I4/mmm", "property": "the optical frequencies, with the atoms that move in each", "method": {"name": "lattice dynamics at Γ, starting from the crystal as relaxed in vdW-DF3-opt2", "program": "VASP 6.6.1", "run_in": "vdW-DF3-opt2", "as_run": ["VASP calculated the vibrations at Γ from displacements in vdW-DF3-opt2, for the relaxed crystal."], "in_general": "The harmonic frequencies at the zone centre of the primitive cell are calculated in the ground state's own method and magnetic order, for a metal or an insulator. They leave out the longitudinal shift, anharmonicity and the rest of the zone, so they can't show that a crystal is stable. Against 15 or more crystals' measurements, r²SCAN's and HSE06's highest frequency was typically 2 or 3% off, more if soft. Our DFT code gives the force constants, or VASP the forces on displaced atoms, from which our own scripts take them. The scripts impose the crystal's symmetry and the acoustic sum rule, and find the modes."}, "notes": ["VASP calculated the vibrations at Γ from displacements in vdW-DF3-opt2, for the relaxed crystal."], "structure": {"cell": {"a": 3.884, "c": 12.572}, "sites": [["Sr", "4e", 0, 0, 0.3547], ["Ti", "2a", 0, 0, 0], ["O", "4c", 0, 0.5, 0], ["O", "4e", 0, 0, 0.1586]], "relaxed_in": "vdW-DF3-opt2", "starting_structure": "a measured one from the Crystallography Open Database"}, "values": {"lowest_optical_vibration_at_Γ_in_cm⁻¹": 117, "highest_vibration_at_Γ_without_the_longitudinal_shift_in_cm⁻¹": 553}, "notes_on_the_results": {"notes": ["Optical vibrations at Γ in cm⁻¹, each with the element that has the largest share of its kinetic energy: 117 (×2, 99% Sr), 137 (×2, 78% O), 186 (×2, 82% Ti), 203 (100% Sr), 215 (39% O), 234 (×2, 98% O), 272 (×2, 99% O), 303 (100% O), 343 (54% Ti), 479 (93% O), 547 (×2, 100% O), 553 (100% O). In a polar crystal these are the transverse frequencies.", "Each element's frequency in cm⁻¹, if one of its atoms moved in every primitive cell, all in step, with the other atoms held, as a root mean square over sites and directions: Sr 136, Ti 222 and O 361. That leaves out the forces between an atom and its own copies, the nearest 3.9 Å away, so an atom that moved alone could be far faster. The root mean square of all the frequencies at Γ, with the three acoustic ones as zero, is 295 cm⁻¹."]}, "run_times": {"this_calculation": ["VASP, vdW-DF3-opt2 forces in one displaced cell for Γ phonons, 10 runs (7 atoms, 147 k-points): 64 s to 2.1 min each on 16 vCPUs, summing to 14 min."]}}